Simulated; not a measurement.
{"formula": "Ag2Se2O7", "space_group": "C2/m", "property": "effective masses", "method": {"name": "r²SCAN without spin–orbit coupling or phonons, as the bare bands' conductivity masses, averaged over each edge's carriers at 300 K", "program": "The DFT code and BoltzTraP2 26.3.1"}, "notes": ["A carrier's mass is the harmonic mean over directions.", "The distance to the next band is the least at one k-point, among the states within 0.1 eV of the edge.", "Coordinates of k are in the reciprocal axes of the conventional cell.", "The remaining notes are on the crystal's structure and ground state.", "r²SCAN puts Cu's and Ag's filled d levels too high, so such a compound's gap is typically 0.8 to 1.5 eV too narrow, and can close."], "caution": "Some of these results are doubtful; see the notes after them.", "values": {"electron_mass_mₑ": 0.43, "electron_masses_by_direction_mₑ": {"at 13° from the normal to the bc plane": 0.37, "at 13° from c": 0.46, "along b": 0.47}, "electron_density_of_states_mass_mₑ": 0.42, "effective_density_of_conduction_states_at_300_K_per_cm3": 6.9e+18, "conduction_bottom_at": "Γ", "distance_to_the_next_conduction_band_eV": 3.14, "hole_mass_mₑ": 1.6, "hole_masses_by_direction_mₑ": {"along b": 0.88, "at 18° from [101]": 1.5, "at 3° from [10−1]": 48}, "hole_density_of_states_mass_mₑ": 4.4, "effective_density_of_valence_states_at_300_K_per_cm3": 2.4e+20, "valence_top_at": "near k = (0.27, 0, 0.35)", "distance_to_the_next_valence_band_eV": 0.18}, "structure": {"cell": {"a": 7.295, "b": 9.28, "c": 4.999, "beta": 99.85}, "sites": [["Ag", "4g", 0, 0.2997, 0], ["Se", "4i", 0.2263, 0, 0.4151], ["O", "2c", 0, 0, 0.5], ["O", "4i", 0.3648, 0, 0.7075], ["O", "8j", 0.2344, 0.1472, 0.2394]], "relaxed_in": "r²SCAN", "starting_structure": "a calculated one from the Alexandria database"}, "ground_state": {"method": "r²SCAN", "program": "dft", "energy_above_hull_meV_per_atom": 57, "magnetic_order": "none"}, "notes_on_the_results": {"notes": ["The gap of these bands, 0.72 eV, is well under HSE06's with spin–orbit coupling, 1.93, so their edges may be other states than the real ones, or have other shapes.", "The remaining notes are on the crystal's structure and ground state.", "Another structure of this formula, one built by analogy with a form of Ag₂S₂O₇, in space group P-1, lies 37 meV per atom below the crystal."], "on_the_method": {"known_error": "These bands' gap is far from HSE06's, which our tests don't cover, and a light band's mass can then be off by a factor of two or more."}}, "run_times": {"this_property": ["r²SCAN single point with band energies, 5 runs (11 atoms, 160 k-points): from 9 s (bands at 100 k-points) to 12 s (bands at 320 k-points) on 16 vCPUs (AMD EPYC), summing to 53 s.", "r²SCAN single point with band energies (11 atoms, 160 k-points, bands at 1 k-point): 12 s on 4 vCPUs (AMD EPYC).", "BoltzTraP2, band interpolation and Boltzmann transport (11 atoms, 4 bands, 604 irreducible k-points): 7 s on 4 vCPUs (AMD EPYC).", "Together these used 15 vCPU-minutes."]}}